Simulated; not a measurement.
{"formula": "Hf4RhIr3", "space_group": "I4/mmm", "property": "orbital make-up of the electronic states", "method": {"name": "r²SCAN, with Löwdin's projections of the states", "program": "our DFT code", "known_error": "In our tests on 61 crystals, our DFT code and VASP agreed within 0.05 eV on a centre and 1 point on a share nine times in ten, but another choice of orbitals often changes a share by 10 to 60% of itself, and typically moves a centre by 0.1 eV, or by 0.3 for an early metal's d and 0.7 for a metal's p."}, "notes": ["Our DFT code projects the states on free atoms' orbitals, made orthogonal by Löwdin's method, and our own script averages over energy, so counts and shares are approximate.", "A shell's centre is the mean energy of the middle 80% of its filled states, over all its element's atoms, and its marks are the means around their 10% and 90% points. Its count includes its share of the bonds, so a formally empty shell has one too.", "Energies are from the Fermi level, and states are counted down to −12 eV, or −17 for Hf 5d. A shell may have gaps between its marks, so its centre is a mean and needn't be a level. Weight in a distant band can pull a mark far out, and the centre too.", "Densities of states are of both spins, and are converged to about 5%, except beside narrow peaks and in dips. Those at the Fermi level are averaged over about 0.1 eV, so beside a steep edge they take in its tail.", "The rest of the states lies in shells that aren't named, such as most elements' outer s, or in no orbital, as between the atoms. Most metals' empty p shells aren't projected on, so their neighbours' counts and shares take in part of that weight.", "These states are calculated without spin–orbit coupling, which would split Hf 5d and Ir 5d."], "structure": {"cell": {"a": 4.551, "c": 13.527}, "sites": [["Hf", "8g", 0, 0.5, 0.1245], ["Rh", "2a", 0, 0, 0], ["Ir", "2b", 0, 0, 0.5], ["Ir", "4e", 0, 0, 0.2337]], "relaxed_in": "r²SCAN", "starting_structure": "a calculated one from the Alexandria database"}, "values": {"filled_shells": {"Hf 5d": {"electrons_per_atom": 2.9, "centre_eV": -3.58, "lower_mark_eV": -5.6, "upper_mark_eV": -0.9}, "Rh 4d": {"electrons_per_atom": 8.3, "centre_eV": -3.28, "lower_mark_eV": -5.1, "upper_mark_eV": -1.4}, "Ir 5d": {"electrons_per_atom": 8.0, "centre_eV": -3.61, "lower_mark_eV": -5.2, "upper_mark_eV": -1.8}}, "states_at_the_fermi_level_per_eV_per_atom": 0.62, "mean_states_per_eV_per_atom_in_ranges_from_the_fermi_level": {"−1.5 to 0 eV": 0.42, "−0.3 to 0 eV": 0.6, "0 to 0.3 eV": 0.73, "0 to 1.5 eV": 0.89}, "shares_at_the_fermi_level_percent": {"Hf 5d": 43, "Ir 5d": 26, "Rh 4d": 15, "the rest": 16}, "states_at_the_fermi_level_per_eV_per_atom_of_its_element": {"Hf 5d": 0.53, "Rh 4d": 0.72, "Ir 5d": 0.44}}, "ground_state": {"method": "r²SCAN", "program": "our DFT code", "energy_above_hull_meV_per_atom": 88, "magnetic_order": "none"}, "notes_on_the_results": {"notes": ["Within 1.5 eV of the Fermi level the density of states, per eV and atom and averaged over about 0.1 eV, is highest (1.15) at the upper end of that range. Within 1.5 eV of the Fermi level it is lowest (0.19) at −1.15 eV."]}, "run_times": {"this_property": ["Our DFT code, r²SCAN single point with density of states (8 atoms, 8×8×8 k-mesh, 15×15×15 k-mesh for the density of states): 39 s on 16 vCPUs (Intel Xeon)."]}}